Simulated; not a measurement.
{"formula": "LiGaBr4", "space_group": "P2_1/c", "property": "refractive index and optical absorption", "method": {"name": "r²SCAN+rVV10 by independent particles, moved to HSE06's gap, without excitons, local fields, phonons or spin–orbit coupling", "program": "dft", "known_error": "In our tests on 54 crystals with direct gaps over 1.2 eV, it missed the refractive index measured below the gap by 3% on average, while Abbe numbers were about a quarter too high, and absorption near the edge was often only half the measured."}, "notes": ["The onsets rest on HSE06's gap, which is too narrow in such halides, and leave out excitons, which lower a real edge and so take back part of that error. In our tests on five, that gap lay from 1.5 eV under the measured edge of absorption to 0.3 above it.", "The remaining notes are on the crystal's structure and ground state.", "The gap of a halide in r²SCAN+rVV10 is typically 25 to 35% too narrow, by our tests."], "caution": "Some of these results are doubtful; see the notes after them.", "values": {"refractive_index_at_long_wavelengths": 1.85, "electronic_permittivity": 3.43, "refractive_index_at_589_nm": 1.89, "refractive_index_at_589_nm_by_polarisation": {"along b": 1.87, "at 40° from c": 1.89, "at 43° from a": 1.92}, "birefringence_at_long_wavelengths": 0.043, "birefringence_at_589_nm": 0.047, "abbe_number": 31, "onset_of_direct_absorption_at_1_per_μm_eV": 4.74, "onset_above_band_gap_eV": 0.02, "onset_of_direct_absorption_at_10_per_μm_eV": 5.17, "direct_absorption_at_589_nm_per_μm": 0, "efficiency_of_an_ideal_solar_cell_0.5_μm_thick_by_direct_absorption_percent": 0.0}, "structure": {"cell": {"a": 7.38, "b": 6.736, "c": 13.48, "beta": 92.85}, "sites": [["Li", "4e", 0.1482, 0.0088, 0.3733], ["Ga", "4e", 0.2984, 0.1772, 0.5998], ["Br", "4e", 0.0632, 0.1745, 0.187], ["Br", "4e", 0.1892, 0.6474, 0.067], ["Br", "4e", 0.3122, 0.1726, 0.945], ["Br", "4e", 0.4315, 0.6867, 0.8052]], "relaxed_in": "r²SCAN+rVV10", "starting_structure": "a calculated one from the Materials Project"}, "ground_state": {"method": "r²SCAN+rVV10", "program": "dft", "energy_above_hull_meV_per_atom": 0, "magnetic_order": "none"}, "notes_on_the_results": {"notes": ["Every transition is moved up by 0.74 eV, which makes the least direct gap 4.72 eV, as in HSE06. That is also its band gap.", "The transition across r²SCAN+rVV10's least direct gap, at Γ, is allowed: its Kane energy 2|p|²/m is 2.88 eV, as a mean over polarisations. That is summed over the 2 transitions within about 0.03 eV of the lowest. Another strong transition lies only 0.13 eV higher, and isn't counted.", "Some polarisation reaches 1 per μm at 4.73 eV, and at 4.83 eV all of them do, a spread of 0.11 eV. The first polarisation lies along b and the last along c, 90° apart.", "Up to 12 eV, the mean ε₂, smoothed, has peaks of 2.3 at 6.2 eV, 6.1 at 8.0 eV and 5.5 at 10.3 eV.", "Spin–orbit coupling, which is left out, narrows the least direct gap by 0.17 eV, and may move the onsets by as much."]}, "run_times": {"this_property": ["HSE06 single point with band energies (24 atoms, 8 k-points, bands at 5 k-points): 36 s on 16 vCPUs (AMD EPYC).", "r²SCAN+rVV10 single point with independent-particle optics, 2 runs (24 atoms, 36 k-points): 23 s (1 k-point for the optics, 58 empty bands) and 3.5 min (119 empty bands) on 16 vCPUs (AMD EPYC).", "Together these used 73 vCPU-minutes."]}}